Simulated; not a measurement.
{"material": "Cu2Al3", "space_group": "P-3m1 (164)", "method": "Plane-wave PAW DFT in our DFT code, on a perfect, fully ordered crystal, which may really be disordered, or stable only at another pressure or temperature. The main method, r²SCAN, relaxed it at 0 K within its space group, and searched its primitive cell for a lower electronic or magnetic state. Its Fermi surface is in r²SCAN, PBEsol, LAK (the meta-GGA of Lebeda, Aschebrock and Kümmel) and HSE06, all from that structure and any moments, with no further search. Spin–orbit coupling is left out unless it's named. The interpolated bands were cut into sheets at a row of energies, for a thermal mean at 295 K, and Chambers's formula was summed over the electrons' semiclassical orbits on them, without magnetic breakdown. Except in any section on phonons, the scattering isn't calculated. Every state is assumed to have either the same mean free path λ or the same relaxation time, whose size then cancels from the weak-field Hall coefficient.", "definitions": "The Hall tensor R is that of E = (R B) × J, and is negative for electrons. Its mean is a third of its trace. The Hall density is 1/|eR|, from that mean, and counts the carriers only for a single round pocket. ρλ is the resistivity times an equal path, and its mean is that of the mean conductivity. The Hall mobility is the size of the mean R over the mean resistivity, so in an anisotropic metal it mixes directions. It's left out where the anisotropy is extreme, or puts it above the mobility for every choice of axes. The ballistic conductance is per area of the named plane. x lies along a, y in the plane of a and b, and z at right angles to both.", "tests": "Our tests, as shares of a Hall tensor's largest component (or of 0.5e-10 m³/C, if that is more), for assumed scattering: in the main method, finer meshes and sheets moved about 4,000 metals' tensors at 0 K by a median 0.3%, about one in 100 by over 10%, and the worst by 56%. Our own sum over the triangles stands in for the orbits where the usual sheets failed, where ρλ differs over tenfold between directions, or where the tensors at 0 and 295 K lie very far apart. In PBEsol, VASP with BoltzTraP2 repeated 131 cells of up to 8 atoms within a median 2.5% for equal paths and 5% for equal times, though a tenth were over about 20% off, and the worst 73%. The finer settings moved the mean transverse magnetoresistance at 100 T nm by a median 0.3% of itself and up to 20%, where it's over 0.001%. HSE06's k-mesh is twice as coarse as the others', and neither it nor the phonons' meshes were tested.", "lab_check": "Our Hall coefficients missed their lab check, which was fixed beforehand for equal paths. In 15 nonmagnetic compounds at room temperature, two of them silicides and none an aluminide, the main method's differed from the measured ones by a median 59%, with one sign wrong, and 5 of 14 elements' signs were wrong too. For equal times the compounds' differed by 57%, with no sign wrong. With the phonons' own scattering they differed by 39%, with no sign wrong, in the 14 that gave a value. Most of the measurements are of films or were read off figures, and three doubtful ones were left out. Other studies of three of our worst misses, which we looked for only afterwards, differ from those used by up to tenfold and lie nearer to ours, so these figures may overstate our errors up to twofold.", "series": ["The Al–Cu system: Hall coefficients", "Crystals in P-3m1 with 1+2 Al and 2 X in the primitive cell: Hall coefficients"], "with_the_phonons'_scattering": {"method": "The linearised Boltzmann equation was solved at 295 K, at each functional's own 0 K lattice and without spin–orbit coupling, with harmonic phonons and their couplings from density-functional perturbation theory. It leaves out thermal expansion, anharmonicity, defects and all other scattering. The mean free path is ρλ over the resistivity, averaged over three axes.", "by_method": {"r²SCAN": {"Hall_coefficient_1e-10_m3_C": {"field along a": 2.61, "field along c": 2.24, "mean": 2.48}, "resistivity_uohm_cm": {"along a": 6.12, "along c": 7.54, "mean": 6.53}, "mean_free_path_nm": 21.2, "Hall_mobility_cm2_V_s": 38.0, "cell_lengths_A": [4.102, 4.102, 4.991]}}, "the_resistivity's_lab_check": "This method missed its lab check. At room temperature the main method differed from the measured phonon-limited resistivities of 10 compounds by a factor of 1.6 on average (7 too low). Studies of one compound can differ by 70%. It differed from 16 less certain values, most of which include defects' resistance, by a factor of 1.9 on average (15 too low)."}, "Hall_coefficient_at_295_K_for_assumed_scattering_1e-10_m3_C": {"r²SCAN": {"equal_mean_free_paths": {"field along a": 3.01, "field along c": 2.21, "mean": 2.74}, "equal_relaxation_times": {"field along a": 2.09, "field along c": 1.7, "mean": 1.96}}, "PBEsol": {"equal_mean_free_paths": {"field along a": 1.97, "field along c": 1.63, "mean": 1.86}, "equal_relaxation_times": {"field along a": 1.84, "field along c": 1.65, "mean": 1.78}}, "LAK": {"equal_mean_free_paths": {"field along a": 3.19, "field along c": 2.26, "mean": 2.88}, "equal_relaxation_times": {"field along a": 2.25, "field along c": 1.74, "mean": 2.08}}, "HSE06": {"equal_mean_free_paths": {"field along a": 2.8, "field along c": 2.07, "mean": 2.55}, "equal_relaxation_times": {"field along a": 2.02, "field along c": 1.63, "mean": 1.89}}}, "its_mean_for_equal_paths": {"sign": "All 4 methods with a value have it positive, though they share that assumption.", "range_across_methods_1e-10_m3_C": 1.02, "as_percent_of_their_mean_size": 41.0}, "from_that_mean": {"r²SCAN": {"sign": "as of holes", "Hall_density_1e22_per_cm3": 2.27, "Hall_density_per_atom": 0.331, "Hall_mobility_for_each_nm_of_path_cm2_V_s": 1.97}, "PBEsol": {"sign": "as of holes", "Hall_density_1e22_per_cm3": 3.36, "Hall_density_per_atom": 0.489, "Hall_mobility_for_each_nm_of_path_cm2_V_s": 1.41}, "LAK": {"sign": "as of holes", "Hall_density_1e22_per_cm3": 2.17, "Hall_density_per_atom": 0.315, "Hall_mobility_for_each_nm_of_path_cm2_V_s": 2.05}, "HSE06": {"sign": "as of holes", "Hall_density_1e22_per_cm3": 2.44, "Hall_density_per_atom": 0.356, "Hall_mobility_for_each_nm_of_path_cm2_V_s": 1.86}}, "by_band_in_r²SCAN_for_equal_paths": {"about": "The bands near the Fermi level, upwards in energy, but for those with next to no part. Two that a screw axis sticks together on a face of the zone count as one.", "bands": [{"percent_of_the_conductivity": 3.9, "part_of_the_mean_Hall_coefficient_1e-10_m3_C": 0.454}, {"percent_of_the_conductivity": 7.0, "part_of_the_mean_Hall_coefficient_1e-10_m3_C": 0.661}, {"percent_of_the_conductivity": 9.6, "part_of_the_mean_Hall_coefficient_1e-10_m3_C": 0.749}, {"percent_of_the_conductivity": 79.4, "part_of_the_mean_Hall_coefficient_1e-10_m3_C": 0.894}, {"percent_of_the_conductivity": 0.0, "part_of_the_mean_Hall_coefficient_1e-10_m3_C": -0.014}]}, "magnetoresistance": {"about": "The rise of the resistivity in a field, in % and to no finer than 0.001, for equal paths. It depends only on the field times the path. A mean is over fields and currents along x, y and z. These values have no lab check.", "transverse_mean": {"r²SCAN": {"100 T nm": 0.92, "1000 T nm": 27.0}, "PBEsol": {"100 T nm": 1.1, "1000 T nm": 31.0}, "LAK": {"100 T nm": 0.89, "1000 T nm": 27.0}, "HSE06": {"100 T nm": 0.99, "1000 T nm": 28.0}}, "longitudinal_mean": {"r²SCAN": {"100 T nm": 0.49, "1000 T nm": 16.0}, "PBEsol": {"100 T nm": 0.58, "1000 T nm": 17.0}, "LAK": {"100 T nm": 0.48, "1000 T nm": 16.0}, "HSE06": {"100 T nm": 0.52, "1000 T nm": 16.0}}, "in_r²SCAN_at_100_T_nm": {"field along x": {"current along x": 0.49, "current along y": 0.89, "current along z": 1.2}, "field along y": {"current along x": 0.89, "current along y": 0.5, "current along z": 1.2}, "field along z": {"current along x": 0.7, "current along y": 0.7, "current along z": 0.48}}}, "Fermi_surface": {"r²SCAN": {"rho_lambda_1e-16_ohm_m2": {"along a": 13.3, "along c": 15.3, "mean": 13.9}, "mean_speed_1e5_m_s": 10.9, "ballistic_conductance_1e15_S_m2": {"(0001)": 0.542, "(10-10)": 0.564, "(11-20)": 0.557, "(10-11)": 0.558}}, "PBEsol": {"rho_lambda_1e-16_ohm_m2": {"along a": 12.6, "along c": 14.4, "mean": 13.2}, "mean_speed_1e5_m_s": 10.2, "ballistic_conductance_1e15_S_m2": {"(0001)": 0.574, "(10-10)": 0.592, "(11-20)": 0.589, "(10-11)": 0.588}}, "LAK": {"rho_lambda_1e-16_ohm_m2": {"along a": 13.4, "along c": 15.3, "mean": 14.0}, "mean_speed_1e5_m_s": 11.0, "ballistic_conductance_1e15_S_m2": {"(0001)": 0.54, "(10-10)": 0.56, "(11-20)": 0.55, "(10-11)": 0.553}}, "HSE06": {"rho_lambda_1e-16_ohm_m2": {"along a": 13.1, "along c": 15.0, "mean": 13.7}, "mean_speed_1e5_m_s": 12.3, "ballistic_conductance_1e15_S_m2": {"(0001)": 0.552, "(10-10)": 0.573, "(11-20)": 0.564, "(10-11)": 0.565}}}, "at_0_K": {"Hall_coefficient_1e-10_m3_C": {"r²SCAN": {"equal_mean_free_paths": {"field along a": 3.03, "field along c": 2.22, "mean": 2.76}, "equal_relaxation_times": {"field along a": 2.09, "field along c": 1.69, "mean": 1.96}}}, "largest_change_of_a_component_with_finer_meshes_and_sheets_in_r²SCAN": {"equal_mean_free_paths": {"1e-10_m3_C": 0.005, "percent_of_the_largest_component": 0.2}, "equal_relaxation_times": {"1e-10_m3_C": 0.008, "percent_of_the_largest_component": 0.4}}}, "copper_calculated_likewise": {"Hall_coefficient_at_295_K_1e-10_m3_C": {"with_the_phonons'_scattering": {"r²SCAN": -0.399, "PBEsol": -0.389, "RPBE": -0.477}, "equal_mean_free_paths": {"r²SCAN": -0.357, "PBEsol": -0.358, "LAK": -0.35, "HSE06": -0.375}, "equal_relaxation_times": {"r²SCAN": -0.452, "PBEsol": -0.453, "LAK": -0.444, "HSE06": -0.472}}, "transverse_magnetoresistance_at_100_T_nm_percent": {"r²SCAN": 0.027, "PBEsol": 0.027, "LAK": 0.027, "HSE06": 0.028}}, "structure_in_r²SCAN": {"conventional_cell": {"lengths_A": [4.102, 4.102, 4.9909], "angles_deg": [90.0, 90.0, 120.0]}, "primitive_vectors_A": [[4.102, 0.0, 0.0], [-2.051, 3.5525, 0.0], [0.0, 0.0, 4.9909]], "fractional_sites": [["Al", 0.0, 0.0, 0.0], ["Al", 0.3333, 0.6667, 0.3502], ["Al", 0.6667, 0.3333, 0.6498], ["Cu", 0.3333, 0.6667, 0.8403], ["Cu", 0.6667, 0.3333, 0.1597]]}, "run_times": ["r²SCAN relaxation of the crystal, with a search for lower electronic states, in our DFT code (5 atoms): 61 s on 16 vCPUs (AMD EPYC).", "r²SCAN Fermi sheets at 295 K, with their orbits in a magnetic field, in our DFT code (5 atoms): 392 s on 16 vCPUs (AMD EPYC 9755).", "r²SCAN Fermi sheets at 0 K, with their orbits in a magnetic field, in our DFT code, 2 runs (5 atoms): 17 to 60 s each on 16 vCPUs (Intel Xeon).", "PBEsol Fermi sheets at 295 K, with their orbits in a magnetic field, in our DFT code (5 atoms): 192 s on 16 vCPUs (AMD EPYC 9755).", "LAK Fermi sheets at 295 K, with their orbits in a magnetic field, in our DFT code (5 atoms): 95 s on 16 vCPUs (Intel Xeon).", "HSE06 Fermi sheets at 295 K, with their orbits in a magnetic field, in our DFT code (5 atoms): 86 s on 16 vCPUs (AMD EPYC).", "r²SCAN phonons and their Hall coefficient, in our DFT code (5 atoms): 865 s on 32 vCPUs (AMD EPYC 9755)."]}